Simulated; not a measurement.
{"formula": "Ca2SiO4", "space_group": "C2/c", "property": "relaxed structure and formation energy", "method": {"name": "r²SCAN", "program": "dft", "known_error": "On oxides and halides in our tests, it missed measured formation enthalpies by 0.07 eV per atom and volumes by 1% on average. Its competing phases and elements may have used any of our builds. Put on one zero, their energies agreed within 0.13 meV per atom in nine of ten, but about one magnetic run in fifty ended in another state."}, "notes": ["A learned potential took the relaxation's first steps, and DFT finished it. No distortion of lower symmetry was looked for, except any that an order of spins or orbitals brings, so the crystal may be unstable against one.", "The hull is built from a list of measured and predicted phases of these elements, in the same method. Most of those were relaxed by a learned potential and then loosely by DFT, which in a few left the potential's cell as it was.", "A label such as Ca1 counts that element's sites, in the structure's order.", "The formation energy is relative to fcc Ca, diamond Si and O₂ molecules.", "The gap in r²SCAN is typically 20 to 30% too narrow, by our tests."], "structure": {"cell": {"a": 5.763, "b": 10.987, "c": 6.562, "beta": 114.68}, "sites": [["Ca", "4e", 0, 0.0963, 0.25], ["Ca", "4e", 0, 0.803, 0.25], ["Si", "4e", 0, 0.378, 0.25], ["O", "8f", 0.0436, 0.2844, 0.0727], ["O", "8f", 0.2358, 0.0445, 0.6381]], "relaxed_in": "r²SCAN", "before_relaxation": {"source": "a calculated one from the Alexandria database", "space_group": "C2/c", "cell": {"a": 5.8, "b": 11.16, "c": 6.628, "beta": 114.21}, "sites": [["Ca", "4e", 0, 0.0944, 0.25], ["Ca", "4e", 0, 0.8007, 0.25], ["Si", "4e", 0, 0.3759, 0.25], ["O", "8f", 0.0467, 0.2826, 0.0745], ["O", "8f", 0.2357, 0.0468, 0.6385]]}}, "values": {"formation_energy_eV_per_atom": -3.275, "energy_above_hull_meV_per_atom": 52, "cohesive_energy_eV_per_atom": 6.16, "band_gap_eV": 5.3, "gap_is_direct": true, "least_direct_gap_eV": 5.3, "density_g_per_cm3": 3.03, "volume_Å3_per_atom": 13.49, "magnetic_order": "none", "dimensions_of_bonding": 3, "is_polar": false, "nearest_neighbours_Å": {"Si–O": 1.63, "Ca–O": 2.24}, "neighbours": {"Ca1": "8 O (6 at 2.37 to 2.44 and 2 at 3.24 Å), 1 Si at 3.10 Å and 1 Ca at 3.22 Å", "Ca2": "6 O (2 at 2.24, 2 at 2.40 and 2 at 2.46 Å)", "Si": "4 O (2 at 1.63 and 2 at 1.65 Å) [SiO₄ tetrahedron, angles 103 to 117°]", "O1": "1 Si at 1.65 Å and 4 Ca (3 at 2.24 to 2.44 and 1 at 3.24 Å)", "O2": "1 Si at 1.63 Å and 3 Ca (1 at 2.37, 1 at 2.40 and 1 at 2.46 Å)"}, "shortest_distances_of_other_pairs_Å": {"Ca–Si": 3.0}, "lowest_mixture_of_other_formulas": [{"formula": "Ca8Si5O18", "space_group": "Pbcn", "share_of_atoms": 0.633, "formation_energy_eV_per_atom": -3.312, "structure_is_from": "the Materials Project"}, {"formula": "Ca3SiO5", "space_group": "P-1", "share_of_atoms": 0.367, "formation_energy_eV_per_atom": -3.287, "structure_is_from": "the Materials Project"}], "energy_above_that_mixture_meV_per_atom": 28}, "measured": ["Measured on Ca2SiO4 (phase not stated): density 3.28 g/cm³ (293 K).", "Measured on Ca2SiO4 (orthorhombic): density 2.97 g/cm³ (second of two orthorhombic forms listed).", "Measured on Ca2SiO4 (phase not stated): density 3.27 g/cm³.", "Measured on Ca2SiO4 (β, P21/c): formation enthalpy -2308.5 kJ/mol, or -3.418 eV/atom (298 K).", "Measured on Ca2SiO4 (β, P21/c): formation enthalpy -2307.5 kJ/mol.", "Measured on Ca2SiO4 (phase not stated): formation enthalpy -538 kcal/mol (298 K).", "Measured on Ca2SiO4 (P21/c): volume 14.02 Å³/atom (298 K, diffraction).", "Measured on Ca2SiO4 (P21/c): volume 12.36 Å³/atom (diffraction).", "Measured on Ca2SiO4 (P21/c): volume 12.32 Å³/atom (diffraction)."], "notes_on_the_results": {"notes": ["Through its 8 O, Ca1 shares edges with 9 Ca and 3 Si, and corners with 2 Ca and 2 Si. Through its 6 O, Ca2 shares edges with 7 Ca and 2 Si, and corners with 2 Ca (Ca–O–Ca 148°) and 2 Si. Through its 4 O, Si shares edges with 5 Ca, and corners with 4 Ca.", "The crystal lies 52 meV per atom above another structure of this formula, a measured one (COD 9014595) in space group Pnma. That structure has a formation energy of −3.327 eV per atom and 13.7 Å³ per atom, and is listed with 28 atoms in its primitive cell. On its own mesh of k-points, that structure's gap is 4.8 eV in r²SCAN.", "No moments survive from a start with parallel spins.", "The band gap is direct, at Γ."]}, "run_times": {"relaxation_and_ground_state": ["The learned potential PET-MAD, first guess at the structure, which DFT may not use (14 atoms): 11 s on 4 vCPUs (Intel Xeon).", "r²SCAN single point (14 atoms, 60 k-points, spin-polarised): 15 s on 4 vCPUs (AMD EPYC).", "r²SCAN single point (14 atoms, 240 k-points): 7 s on 16 vCPUs (AMD EPYC).", "r²SCAN relaxation (14 atoms, 60 k-points, 5 steps): 8 s on 16 vCPUs (AMD EPYC).", "r²SCAN single point with band energies (14 atoms, 60 k-points, bands at 118 k-points): 12 s on 16 vCPUs (AMD EPYC).", "r²SCAN single point with band energies, 2 runs (14 atoms, 60 k-points): 10 s (bands at 22 k-points) and 11 s (bands at 17 k-points) on 4 vCPUs (AMD EPYC).", "Together these used 10 vCPU-minutes."]}}